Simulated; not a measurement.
{"formula": "Ca3Y3Pd4", "space_group": "Amm2", "property": "optical response and colour of a metal", "method": {"name": "r²SCAN", "program": "dft", "known_error": "In our tests on 21 metals, its reflectance near 633 nm missed the measured one by 4 percentage points in the median, but by 19 to 28 in copper, TiN and AuAl₂, and in an earlier test by 38 in VN."}, "notes": ["The spectrum is that of independent particles, without local fields or spin–orbit coupling. The free electrons' damping isn't calculated, but taken as 0.1 eV. The transitions between bands are smeared by 0.1 eV, and their lifetimes, which would smooth peaks and dips, are left out.", "A reflectance is a flat surface's at normal incidence, and the colour is that of its mirror reflection in daylight. They and ε are means over polarisations. The film is free-standing and has that mean ε, and the sunlight is AM1.5G. The sphere is far smaller than the wavelength, and a value for a range is a mean over photon energy.", "The lowest plasmon is taken as the first energy at which ε₁ rises through zero with an ε₂ under 2, or under 5 if that zero is sharp. The strongest peak of energy loss can lie far higher."], "values": {"unscreened_plasma_energy_of_free_electrons_eV": 2.6, "least_unscreened_plasma_energy_over_polarisations_eV": 2.35, "polarisation_of_plasmon_and_onset": "along a", "lowest_plasmon_eV": 7.33, "interband_onset_eV": null, "reflectance_percent": {"450 nm": 45, "550 nm": 56, "633 nm": 57, "650 nm": 58}, "permittivity_at_633_nm": {"ε1": -5.3, "ε2": 13}, "interband_ε2": {"0.5 eV": 85, "0.75 eV": 49, "1 eV": 39, "1.25 eV": 29, "1.5 eV": 19, "2 eV": 13, "3 eV": 6.9, "5 eV": 5.2}, "plasmonic_quality_−ε1/ε2_at_633_nm": 0.4, "colour_CIELAB": {"L*": 79, "a*": -1, "b*": 9, "C*": 9}, "sunlight_absorbed_by_an_opaque_piece_percent": 40, "daylight_through_a_10_nm_film_percent": 37, "width_of_hyperbolic_range_eV": 0.0, "absorption_of_a_small_sphere_in_water_um2_per_um3": {"400 to 700 nm": 29, "700 to 1350 nm": 5.9}, "mean_interband_ε2_from_800_to_2500_nm": 41}, "structure": {"cell": {"a": 3.972, "b": 10.973, "c": 11.279}, "sites": [["Ca", "2a", 0, 0, 0], ["Ca", "4e", 0.5, 0.2467, 0.0917], ["Y", "2a", 0, 0, 0.6834], ["Y", "4d", 0, 0.1597, 0.3432], ["Pd", "2b", 0.5, 0, 0.2208], ["Pd", "2b", 0.5, 0, 0.4788], ["Pd", "4e", 0.5, 0.1358, 0.8338]], "relaxed_in": "r²SCAN", "starting_structure": "a guess, made by putting other elements into a known structure and scaling its cell"}, "ground_state": {"method": "r²SCAN", "program": "dft", "energy_above_hull_meV_per_atom": 48, "magnetic_order": "none"}, "notes_on_the_results": {"notes": ["The free electrons' plasma energy is 2.60 eV (2.9 along a, 2.3 along b and 2.5 along c). The plasmon is given for light polarised along a, where the crystal conducts best. That polarisation's ε₁ first rises through zero at 3.40 eV, but with an ε₂ of 6.5 that is too damped to count as a plasmon. The lowest zero that is sharp, or has little loss, is the plasmon at 7.33 eV. By axis, the lowest plasmons are: 7.33 eV (a zero at 3.40 eV is too damped) along a, none under 8 eV (a zero at 0.34 eV is too damped) along b and none under 8 eV (a zero at 3.26 eV is too damped) along c.", "Up to 8 eV, the mean ε₂ of the transitions between bands has a local peak of 7.8 at 4.1 eV. For light polarised along a, the ε₂ of the transitions between bands is already over 1 at 0.3 eV, the lowest energy that is looked at, so no onset is given. A clear window, in which it stays under 1 just above the plasmon, is looked for only where the plasmon lies under 5 eV.", "At 633 nm, depending on the polarisation, it reflects 56% along a, 55% along b and 58% along c, a contrast of 3 points.", "The absorption of a small sphere of it in water has no strong, clear peak between 0.5 and 5 eV, but rises to 91 μm² per μm³ by 5 eV. The sphere's plasmon needs ε₁ near −3.5 and a small ε₂.", "From 7.34 eV to 7.74 eV, ε₁ is negative for one polarisation and positive for another, and that is the widest of several such stretches. But to count as hyperbolic it has to be larger in size than ε₂ in both, and no such range is 0.05 eV wide. Within that stretch it comes nearest at 7.52 eV, where ε is 0.39 + 2.3i along a, −0.86 + 2.6i along b and −0.78 + 3.0i along c."]}, "run_times": {"this_property": ["r²SCAN single point with independent-particle optics (10 atoms, 252 k-points, 63-point k-mesh for the optics, 188 bands, k·p interpolation between the k-points): 1.9 min on 4 vCPUs (Intel Xeon)."]}}